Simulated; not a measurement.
{"formula": "La6RuRhIr2", "space_group": "R3", "property": "relaxed structure and formation energy", "method": {"name": "r²SCAN", "program": "our DFT code", "known_error": "On alloys and other crystals with few anions or none in our tests, it missed measured formation enthalpies by 0.05 eV per atom and volumes by 1.5% on average. Its competing phases and elements may have used any of our builds. Put on one zero, their energies agreed within 0.13 meV per atom in nine of ten, but about one magnetic run in fifty ended in another state."}, "notes": ["A learned potential took the relaxation's first steps, and DFT finished it. No distortion of lower symmetry was looked for, except any that an order of spins or orbitals brings, so the crystal may be unstable against one.", "The values with spin–orbit coupling rest on a further run, with no atom moved. All the others leave it out. In our tests on six compounds, our DFT code and VASP differed by 0.01 eV per atom on average in the coupling's effect on the formation energy.", "The hull is built from a list of measured and predicted phases of these elements, in the same method. Most of those were relaxed by a learned potential and then loosely by DFT, which in a few left the potential's cell as it was.", "In our tests the cohesive energies of 22 transition metals missed by 0.4 eV per atom on average, and a compound carries its elements' errors in proportion.", "The states at the Fermi level are averaged over about 0.1 eV.", "A label such as La1 counts that element's sites, in the structure's order.", "The formation energy is relative to double hcp La, hcp Ru, fcc Rh and fcc Ir.", "Our list of phases has no other structure of this formula, so none was compared."], "structure": {"cell": {"a": 7.222, "c": 19.573}, "sites": [["La", "9b", -0.0029, 0.6621, 0], ["La", "9b", -0.0003, 0.33, 0.5015], ["Ru", "3a", 0, 0, 0.5882], ["Rh", "3a", 0, 0, 0.0863], ["Ir", "3a", 0, 0, 0.2483], ["Ir", "3a", 0, 0, 0.7503]], "relaxed_in": "r²SCAN", "before_relaxation": {"source": "a calculated one from the Alexandria database", "space_group": "R3", "cell": {"a": 7.232, "c": 19.645}, "sites": [["La", "9b", 0.0001, 0.6649, 0], ["La", "9b", 0.0025, 0.33, 0.5015], ["Ru", "3a", 0, 0, 0.5877], ["Rh", "3a", 0, 0, 0.0866], ["Ir", "3a", 0, 0, 0.2477], ["Ir", "3a", 0, 0, 0.7493]]}}, "values": {"formation_energy_eV_per_atom": -0.595, "energy_above_hull_meV_per_atom": 36, "cohesive_energy_eV_per_atom": 5.55, "band_gap_eV": 0.0, "states_at_fermi_level_per_eV_per_atom": 0.5, "unenhanced_sommerfeld_coefficient_mJ_per_K2_per_mol_of_atoms": 1.17, "density_g_per_cm3": 8.01, "volume_Å3_per_atom": 29.47, "magnetic_order": "none", "formation_energy_with_spin_orbit_eV_per_atom": -0.574, "band_gap_with_spin_orbit_eV": 0.0, "states_at_fermi_level_with_spin_orbit_per_eV_per_atom": 0.5, "dimensions_of_bonding": 3, "is_polar": true, "nearest_neighbours_Å": {"La–Ru": 2.83, "La–Ir": 2.88, "La–Rh": 2.9}, "neighbours": {"La1": "1 Ru at 2.83 Å, 2 Ir at 2.89 and 2.93 Å, 1 Rh at 2.96 Å and 12 La at 4.01 to 4.21 Å", "La2": "2 Ir at 2.88 and 2.93 Å, 1 Rh at 2.90 Å, 1 Ru at 2.93 Å and 12 La at 4.01 to 4.19 Å", "Ru": "6 La (3 at 2.83 and 3 at 2.93 Å) and 1 Ir at 3.17 Å", "Rh": "6 La (3 at 2.90 and 3 at 2.96 Å) and 1 Ir at 3.17 Å", "Ir1": "6 La (3 at 2.88 and 3 at 2.93 Å) and 1 Rh at 3.17 Å", "Ir2": "6 La (3 at 2.89 and 3 at 2.93 Å) and 1 Ru at 3.17 Å"}, "lowest_mixture_of_other_formulas": [{"formula": "La5Ir3", "space_group": "P4/ncc", "share_of_atoms": 0.533, "formation_energy_eV_per_atom": -0.729, "structure_is_from": "the Materials Project"}, {"formula": "LaRh", "space_group": "P6_3/mmc", "share_of_atoms": 0.2, "formation_energy_eV_per_atom": -0.812, "structure_is_from": "Alexandria"}, {"formula": "La2Ru", "space_group": "Pnma", "share_of_atoms": 0.2, "formation_energy_eV_per_atom": -0.319, "structure_is_from": "OQMD"}, {"formula": "LaRu", "space_group": "P6_3/mmc", "share_of_atoms": 0.067, "formation_energy_eV_per_atom": -0.244, "structure_is_from": "OQMD"}], "energy_above_that_mixture_meV_per_atom": 36}, "notes_on_the_results": {"notes": ["No lower state came from starting with parallel spins."]}, "run_times": {"relaxation_and_ground_state": ["The learned potential PET-MAD, first guess at the structure, which DFT may not use (10 atoms): 19 s on 4 vCPUs (AMD EPYC).", "Our DFT code, r²SCAN single point, 4 runs (10 atoms): from 18 s (5×5×5 k-mesh, light settings) to 46 s (5×5×5 k-mesh, spin-polarised, light settings) on 4 vCPUs (AMD EPYC), summing to 2.4 min.", "Our DFT code, r²SCAN single point (10 atoms, 7×7×7 k-mesh): 16 s on 16 vCPUs (AMD EPYC).", "Our DFT code, r²SCAN relaxation (10 atoms, 162 k-points, 5 steps): 22 s on 16 vCPUs (AMD EPYC).", "Our DFT code, r²SCAN single point with band energies (10 atoms, 196 k-points, bands at 145 k-points): 28 s on 16 vCPUs (AMD EPYC).", "Our DFT code, r²SCAN single point with density of states (10 atoms, 4×4×4 k-mesh, 8×8×8 k-mesh for the density of states): 14 s on 16 vCPUs (AMD EPYC).", "Our DFT code, r²SCAN+SOC single point with density of states (10 atoms, 4×4×4 k-mesh, 8×8×8 k-mesh for the density of states): 50 s on 16 vCPUs (AMD EPYC).", "Together these used 46 vCPU-minutes."]}}